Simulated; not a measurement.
{"formula": "Ni2RhCu", "space_group": "I4/mmm", "property": "orbital make-up of the electronic states", "method": {"name": "r²SCAN, with Löwdin's projections of the states", "program": "our DFT code", "known_error": "In our tests on 61 crystals, our DFT code and VASP agreed within 0.05 eV on a centre and 1 point on a share nine times in ten, but another choice of orbitals often changes a share by 10 to 60% of itself, and typically moves a centre by 0.1 eV, or by 0.3 for an early metal's d and 0.7 for a metal's p."}, "notes": ["Our DFT code projects the states on free atoms' orbitals, made orthogonal by Löwdin's method, and our own script averages over energy, so counts and shares are approximate.", "A shell's centre is the mean energy of the middle 80% of its filled states, over all its element's atoms, and its marks are the means around their 10% and 90% points. Its count includes its share of the bonds, so a formally empty shell has one too.", "Energies are from the Fermi level, and states are counted down to −12 eV. A shell may have gaps between its marks, so its centre is a mean and needn't be a level. Weight in a distant band can pull a mark far out, and the centre too.", "Densities of states are of both spins, and are converged to about 5%, except beside narrow peaks and in dips. Those at the Fermi level are averaged over about 0.1 eV, so beside a steep edge they take in its tail.", "The rest of the states lies in shells that aren't named, such as most elements' outer s, or in no orbital, as between the atoms. Most metals' empty p shells aren't projected on, so their neighbours' counts and shares take in part of that weight.", "The remaining notes are on the crystal's structure and ground state.", "r²SCAN can give a metal moments that are too large, or that the real one lacks, and can choose the wrong order."], "caution": "The crystal's structure or ground state is in some doubt; see the notes after the results.", "values": {"filled_shells": {"Ni 3d": {"electrons_per_atom": 8.8, "centre_eV": -2.07, "lower_mark_eV": -4.2, "upper_mark_eV": -0.6}, "Rh 4d": {"electrons_per_atom": 8.4, "centre_eV": -2.99, "lower_mark_eV": -5.2, "upper_mark_eV": -0.6}, "Cu 3d": {"electrons_per_atom": 9.7, "centre_eV": -3.04, "lower_mark_eV": -4.6, "upper_mark_eV": -1.4}}, "states_at_the_fermi_level_per_eV_per_atom": 0.96, "mean_states_per_eV_per_atom_in_ranges_from_the_fermi_level": {"−1.5 to 0 eV": 1.65, "−0.3 to 0 eV": 0.85, "0 to 0.3 eV": 0.9, "0 to 1.5 eV": 0.62}, "shares_at_the_fermi_level_percent": {"Ni 3d": 51, "Rh 4d": 31, "Cu 3d": 9, "the rest": 9}, "states_at_the_fermi_level_per_eV_per_atom_of_its_element": {"Ni 3d": 0.98, "Rh 4d": 1.2, "Cu 3d": 0.33}}, "structure": {"cell": {"a": 3.598, "c": 7.221}, "sites": [["Ni", "4d", 0, 0.5, 0.25], ["Rh", "2a", 0, 0, 0], ["Cu", "2b", 0, 0, 0.5]], "relaxed_in": "r²SCAN", "starting_structure": "a calculated one from the Alexandria database"}, "ground_state": {"method": "r²SCAN", "program": "our DFT code", "energy_above_hull_meV_per_atom": 39, "magnetic_order": "ferromagnetic"}, "notes_on_the_results": {"notes": ["Within 1.5 eV of the Fermi level the density of states, per eV and atom and averaged over about 0.1 eV, is highest (2.23) at −0.75 eV. Within 1.5 eV of the Fermi level it is lowest (0.28) at the upper end of that range.", "The remaining notes are on the crystal's structure and ground state.", "The ground state leaves out spin–orbit coupling, which is strong on Rh, and can change or remove the moments, and with them the order and any gap."]}, "run_times": {"this_property": ["Our DFT code, r²SCAN single point with density of states (4 atoms, 11×11×11 k-mesh, 20×20×20 k-mesh for the density of states, spin-polarised): 20 s on 16 vCPUs (AMD EPYC)."]}}